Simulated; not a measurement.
{"formula": "La6Ag5Sn", "space_group": "Immm", "property": "electric field gradients and quadrupole couplings", "method": {"name": "r²SCAN", "program": "dft", "known_error": "In our tests on 74 crystals, 83 quadrupole couplings of various elements lay typically 10% from the measured ones, and within 25% four times in five, though small ones can be far off."}, "notes": ["The gradients are for atoms at rest. Vzz is the tensor's principal value of largest size. A coupling is the size of eQVzz/h, for the isotope's tabulated quadrupole moment Q (Stone, IAEA, INDC(NDS)-0833, 2021). A site's number counts its element's sites in the structure's order.", "Spin–orbit coupling is left out, which can move the gradients at and beside Sn. In our tests it moved some heavy elements' by next to nothing, and Bi's in Bi₂Se₃ by over half."], "caution": "Some of these results are doubtful; see the notes after them.", "values": {"sites": {"La1": {"Vzz_1e21_V_per_m2": 1.66, "asymmetry": 0.57, "Vzz_axis": "along c", "isotope": "139La", "quadrupole_coupling_size_MHz": 8.28, "highest_NQR_line_MHz": 1.72}, "La2": {"Vzz_1e21_V_per_m2": -1.79, "asymmetry": 0.56, "Vzz_axis": "along its bonds to Ag and Sn", "isotope": "139La", "quadrupole_coupling_size_MHz": 8.91, "highest_NQR_line_MHz": 1.85}, "Ag1": {"Vzz_1e21_V_per_m2": -3.81, "asymmetry": 0.66}, "Ag2": {"Vzz_1e21_V_per_m2": null}, "Ag3": {"Vzz_1e21_V_per_m2": 1.51, "asymmetry": 0.72}, "Sn": {"Vzz_1e21_V_per_m2": 1.8, "asymmetry": 0.91}}}, "structure": {"cell": {"a": 5.415, "b": 7.731, "c": 16.274}, "sites": [["La", "4g", 0, 0.2449, 0], ["La", "8l", 0, 0.253, 0.3309], ["Ag", "2b", 0, 0.5, 0.5], ["Ag", "4i", 0, 0, 0.1664], ["Ag", "4j", 0.5, 0, 0.3331], ["Sn", "2c", 0.5, 0.5, 0]], "relaxed_in": "r²SCAN", "starting_structure": "a calculated one from the Alexandria database"}, "ground_state": {"method": "r²SCAN", "program": "dft", "energy_above_hull_meV_per_atom": 38, "magnetic_order": "none"}, "notes_on_the_results": {"notes": ["In 10²¹ V/m², Vzz comes out as −0.33 (asymmetry 0.26) at Ag2. That isn't given as a value, since it changes much with the k-points.", "At La1, a coarser mesh of k-points changes the gradient by 9%.", "At La2, a coarser mesh of k-points changes the gradient by 6%.", "At Ag1, Ag3 and Sn, a coarser mesh of k-points may change the gradient by up to a quarter, or by 0.04 × 10²¹ V/m² where it is small.", "Where the asymmetry is near 1, Vzz's sign and axis say little."]}, "run_times": {"this_property": ["r²SCAN single point with electric field gradients (12 atoms, 540 k-points): 19 s on 16 vCPUs (AMD EPYC).", "r²SCAN single point with electric field gradients (12 atoms, 243 k-points): 51 s on 4 vCPUs (Intel Xeon).", "Together these used 8.5 vCPU-minutes."]}}